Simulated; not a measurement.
{"title": "Later ligand exchange, on hydroxylated rutile SnO₂(110), with 4.7 terminal OH and 4.7 bridging OH per nm²: first Sn(tBu)(NMe₂)₃ binds at O–H and loses NMe₂ as HNMe₂; and in this step the grafted group loses NMe₂ as HNMe₂ to another O–H", "sort": "later ligand exchange", "process": "Steps of this sort occur in a precursor's half-cycle of atomic layer deposition. These molecules and this surface are one of many combinations that were calculated for comparison, and need not be a working process.", "equation": "O–H* + O–Sn(tBu)(NMe₂)₂* → (O)₂Sn(tBu)(NMe₂)* + HNMe₂", "notation": "A star marks what is bound to the surface. The atoms before a grafted atom count the surface's hydrogens that its ligands have taken, and it may be bonded to more. tBu is tert-butyl and NMe₂ is dimethylamido.", "surface": "hydroxylated rutile SnO₂(110), with 4.7 terminal OH and 4.7 bridging OH per nm², carrying the product of O–H* + Sn(tBu)(NMe₂)₃ → O–Sn(tBu)(NMe₂)₂* + HNMe₂. Its Sn atom is bonded to one O of the face's own", "molecules": ["Sn(tBu)(NMe₂)₃, (tert-butyl)tris(dimethylamido)tin", "HNMe₂, dimethylamine"], "series": [{"series": "on several surfaces: first Sn(tBu)(NMe₂)₃ binds at X–H and loses NMe₂ as HNMe₂; and in this step the grafted group loses NMe₂ as HNMe₂ to another X–H", "what_changes": "the surface", "here": "hydroxylated rutile SnO₂(110), with 4.7 terminal OH and 4.7 bridging OH per nm²"}, {"series": "on hydroxylated rutile SnO₂(110), with 4.7 terminal OH and 4.7 bridging OH per nm²: first a precursor of Sn binds at O–H and loses NMe₂ as HNMe₂; and in this step the grafted group loses NMe₂ as HNMe₂ to another O–H", "what_changes": "the rest of the precursor", "here": "Sn(tBu)(NMe₂)₃"}, {"series": "on hydroxylated rutile SnO₂(110), with 4.7 terminal OH and 4.7 bridging OH per nm²: Sn(tBu)(NMe₂)₃ loses one NMe₂ after another, the first as it arrives from the gas", "what_changes": "the number of ligands already lost", "here": 1}], "method": {"slab": "The slab was cut from the bulk crystal, with 4 trilayers, of which the lowest 2 are held. Water was split on it, at places that were sought with the learned potential PET-MAD and ranked in r²SCAN+rVV10. Its back has the same ending, which is held too. The cell has r²SCAN+rVV10's own lattice constants. Binding on this face changes with the number of layers. On the bare slab, split water is bound about 0.1 eV (6%) more weakly than with five or six. For this record DFT relaxed all but the 90 held atoms of the slab's 211 (Sn₄₉C₈H₄₄N₂O₁₀₈), in a periodic cell of 11.71 by 11.71 Å at 70° (1.29 nm²) that is 32.5 Å high.", "dft": "Plane-wave PAW DFT in our DFT code, with a cutoff of 540 eV (around which the plane waves fade out), the Γ point alone, Gaussian smearing of 0.01 eV and a dipole correction. Each gas is one molecule in a box, at the same cutoff. Structures were converged on r²SCAN+rVV10's own forces, to 0.03 eV/Å unless a doubt says otherwise, by our optimiser, in which a learned potential only chooses the next point. Each energy is then a single point with a search for lower electronic states, magnetic ones included. The values in HSE06-D3(BJ), rev-vdW-DF2 and RPBE are such single points on r²SCAN+rVV10's structures, and not those methods' own minima or saddles. RPBE has no dispersion term, so can put a state that dispersion binds, as it does a large adsorbed molecule, far too high.", "search": "Paths were searched with the potential PET-MAD (PET-MAD-S 1.6, learned from r²SCAN without spin), with D3(BJ) added. From 22 choices of reacting atoms it relaxed 214 poses with the bonds half made, tried to climb from 32 of them to saddles, and drove the bonds from 20 other starts, and found 23 paths, repeats included. The choices were of these sorts: at an OH bonded to two Sn, with that group's own hydrogen; at an OH bonded to one Sn, with that group's own hydrogen; at an OH bonded to one Sn, with the proton of a neighbour, an OH bonded to two Sn; at an OH bonded to two Sn, with the proton of a neighbour, an OH bonded to two Sn; at an O atom bonded to three Sn, with the proton of a neighbour, an OH bonded to two Sn; at an O atom bonded to three Sn, with the proton of a neighbour, an OH bonded to one Sn. A second learned potential made 185 further searches for saddles. 4 of the lowest paths were then tried in DFT. The record gives one that runs downhill from the gas if there is one, and otherwise the lowest, preferring those without side reactions. A lower path, or another reaction altogether, may exist.", "zero_point_terms": "They are harmonic, from the vibrations of 20 atoms at and around the reacting bonds, with all the others held. Each is for r²SCAN+rVV10's own states, and needn't suit a method whose value is between others.", "warnings": "The optimiser's points go through the program's interface for dynamics, which can warn of a trajectory's energy whenever the search jumps to an unrelated structure. A real change of electronic state at a given structure shows against its single point, and is then listed as a doubt."}, "known_errors": ["This sort of step missed our check against measurements. Against 4 measured apparent activation energies, of silanes with silica's OH and of water with Al–CH₃, with zero-point terms added, r²SCAN+rVV10 was off by 0.27 eV on average (31% of their mean size), and too low in 2. On the same structures the error was 0.26 eV (30%) in HSE06-D3(BJ), 0.28 eV (33%) in rev-vdW-DF2, 0.48 eV (56%) in RPBE. Of 5 differences over 0.3 eV between those cases, r²SCAN+rVV10 had the right sign in 3, and was off by 0.45 eV (55%) on average. One reference was measured in supercritical CO₂, and one is our slope through two measured rates. No barrier of a metal precursor, or on a nitride, was checked. As a rough test of energies, one molecule's ligand exchanges in r²SCAN+rVV10 released this share of a whole cycle's measured heat, which includes the film's condensation: 72% for Al₂O₃.", "In 97 random steps of this kind, searched with one potential, a second search with twice the tries found a path more than 0.1 eV lower, or one with no barrier, in 16, where barriers averaged 0.9 eV. Three slower ones hadn't ended, and neither search can find a mechanism that wasn't among its routes.", "On our structures, mostly of non-metals, VASP's single points repeated 133 of r²SCAN+rVV10's barriers to 0.008 eV on average (1% of their mean size), and 159 reaction energies to 0.012 eV (1%). A finer k-mesh moved such values by under 0.01 eV on average (under 1%), and by 0.17 eV at most.", "Energies are electronic ones, extrapolated to no smearing, with no zero-point, thermal or entropy terms and no spin–orbit coupling. They hold for this slab and coverage, and the slab's size wasn't varied for this case."], "reacting_bonds": {"site_and_mechanism": "at an OH bonded to one Sn, with the proton of a neighbour, an OH bonded to two Sn", "bonds_to_form": ["H166–N204", "Sn180–O172"], "bonds_to_break": ["O162–H166"], "pairs_that_the_search_drew_together": ["H178–O162"], "bonds_free_to_break_or_stay": ["Sn180–N204", "O172–H178"]}, "outcome": "No saddle was found, and the barrier is unknown. The path that ran downhill began 0.17 eV above the surface before the step, and the way there wasn't calculated.", "values": [{"quantity": "barrier", "definition": "No saddle was found, in r²SCAN+rVV10. The other methods didn't test that.", "eV": null}, {"quantity": "reaction energy", "definition": "The energy of the products apart less that of the surface before the step. It's negative where the step releases energy. The surface after was relaxed from this path's end, and may not be in its lowest form.", "eV": {"r²SCAN+rVV10": 0.33, "HSE06-D3(BJ)": 0.31, "rev-vdW-DF2": 0.34, "RPBE": -0.54}, "agreement": "The slab's 3 methods with dispersion agree on the sign, and span 0.03 eV, or 9% of r²SCAN+rVV10's value. RPBE, without dispersion, has the opposite sign to r²SCAN+rVV10.", "zero_point_term_to_add_eV": {"r²SCAN+rVV10": -0.02}}, {"quantity": "reaction energy to the lowest product found", "definition": "The same equation's energy, to the lowest product of a separate search over sites and conformers, which a learned potential proposed and DFT relaxed. No path to that product was calculated. This case's series take this value. Its route or site, before it relaxed: at an OH bonded to one Sn, with the proton of a neighbour, an OH bonded to two Sn. In it O162 is bonded to Sn149 and Sn147; O172 is bonded to H178, Sn180 and Sn142; Sn180 is bonded to O174, O172, N195 and C182.", "eV": {"r²SCAN+rVV10": 0.16, "HSE06-D3(BJ)": 0.16, "rev-vdW-DF2": 0.12, "RPBE": -0.66}, "agreement": "The slab's 3 methods with dispersion agree on the sign, and span 0.04 eV, or 25% of r²SCAN+rVV10's value. RPBE, without dispersion, has the opposite sign to r²SCAN+rVV10."}, {"quantity": "reaction energy before anything leaves", "definition": "The energy of the path's end less that of the surface before the step.", "eV": {"r²SCAN+rVV10": -0.5, "HSE06-D3(BJ)": -0.41, "rev-vdW-DF2": -0.4, "RPBE": -0.35}, "agreement": "The slab's 3 methods with dispersion agree on the sign, and span 0.10 eV, or 20% of r²SCAN+rVV10's value. RPBE, without dispersion, has the same sign as r²SCAN+rVV10.", "zero_point_term_to_add_eV": {"r²SCAN+rVV10": 0.06}}, {"quantity": "desorption energy of what leaves", "definition": "The energy of the products apart less that of the path's end. It includes the surface's relaxation afterwards, and no barrier to it was searched for.", "eV": {"r²SCAN+rVV10": 0.83, "HSE06-D3(BJ)": 0.71, "rev-vdW-DF2": 0.74, "RPBE": -0.19}, "agreement": "The slab's 3 methods with dispersion agree on the sign, and span 0.12 eV, or 14% of r²SCAN+rVV10's value. RPBE, without dispersion, has the opposite sign to r²SCAN+rVV10.", "zero_point_term_to_add_eV": {"r²SCAN+rVV10": -0.09}}], "states": {"about": "All of these are r²SCAN+rVV10's, unless a key names another method. An atom's number is its place in the cell, and a bonded neighbour is any atom within about 1.3 times the sum of the covalent radii, which at a saddle can be a mere contact. Energies count from the surface before the step, with any arriving gas far away. Stiff vibrations are the harmonic ones above 1300 cm⁻¹, of the atoms around the reacting bonds alone. A slab's gap and edges are those of the whole thin slab at its k-points, surface states and underside included, so they aren't the material's own. Where a molecule has no bound empty level, its LUMO is a state of its box. The dipole is the whole cell's, and is positive where its positive end is on top.", "in_order": [{"state": "the surface before the step", "is": "a minimum", "energy_eV": 0.0, "lengths_Å": {"H166–N204": 4.49, "Sn180–O172": 3.83, "O162–H166": 1.01, "H178–O162": 3.1, "Sn180–N204": 2.02, "O172–H178": 0.97}, "bonded_neighbours_Å": {"O162": "H166 1.01, Sn149 2.11, Sn147 2.11", "H166": "O162 1.01", "O172": "H178 0.97, Sn142 2.03", "H178": "O172 0.97", "Sn180": "O174 1.98, N204 2.02, N195 2.07, C182 2.19", "N204": "C205 1.45, C203 1.45, Sn180 2.02"}, "bader_charges_e": {"O162": -1.28, "H166": 0.64, "O172": -1.24, "H178": 0.59, "Sn180": 2.01, "N204": -1.25}, "gap_eV": {"r²SCAN+rVV10": 0.32, "HSE06-D3(BJ)": 1.15}, "band_edges_from_the_vacuum_eV": {"r²SCAN+rVV10": {"highest_filled": -4.88, "lowest_empty": -4.56}, "HSE06-D3(BJ)": {"highest_filled": -5.53, "lowest_empty": -4.38}}, "dipole_e_Å": 0.45}, {"state": "the path's start", "is": "no minimum, but the point from which DFT's free relaxation began, as the potential's search placed it", "energy_eV": 0.17, "lengths_Å": {"H166–N204": 2.0, "Sn180–O172": 2.61, "O162–H166": 0.98, "H178–O162": 3.44, "Sn180–N204": 2.1, "O172–H178": 0.97}}, {"state": "the path's end", "is": "a minimum", "energy_eV": -0.5, "lengths_Å": {"H166–N204": 1.06, "Sn180–O172": 2.3, "O162–H166": 1.63, "H178–O162": 3.5, "Sn180–N204": 2.24, "O172–H178": 0.97}, "bonded_neighbours_Å": {"O162": "Sn149 2.01, Sn147 2.01", "H166": "N204 1.06", "O172": "H178 0.97, Sn142 2.04, Sn180 2.30", "H178": "O172 0.97", "Sn180": "O174 1.98, O172 2.30, N195 2.07, N204 2.24, C182 2.22", "N204": "H166 1.06, C205 1.48, C203 1.48, Sn180 2.24"}, "bader_charges_e": {"O162": -1.27, "H166": 0.51, "O172": -1.27, "H178": 0.6, "Sn180": 2.09, "N204": -1.16}, "gap_eV": {"r²SCAN+rVV10": 0.27, "HSE06-D3(BJ)": 1.0}, "dipole_e_Å": 0.74}, {"state": "the surface after the step", "is": "a minimum", "lengths_Å": {"Sn180–O172": 2.06, "H178–O162": 3.27, "O172–H178": 0.97}, "stiff_vibrations_per_cm": [3603], "bonded_neighbours_Å": {"O162": "Sn149 1.99, Sn147 1.99", "O172": "H178 0.97, Sn180 2.06, Sn142 2.12", "H178": "O172 0.97", "Sn180": "O174 1.93, O172 2.06, N195 2.08, C182 2.19"}, "bader_charges_e": {"O162": -1.26, "O172": -1.28, "H178": 0.64, "Sn180": 2.04}, "gap_eV": {"r²SCAN+rVV10": 1.75, "HSE06-D3(BJ)": 2.57}, "band_edges_from_the_vacuum_eV": {"r²SCAN+rVV10": {"highest_filled": -5.59, "lowest_empty": -3.84}, "HSE06-D3(BJ)": {"highest_filled": -6.21, "lowest_empty": -3.63}}, "dipole_e_Å": 0.96}, {"state": "the leaving gas", "is": "a molecule of C₂H₇N", "lengths_Å": {"H166–N204": 1.01}, "bonded_neighbours_Å": {"H166": "N204 1.01", "N204": "H166 1.01, C203 1.45, C205 1.45"}, "bader_charges_e": {"H166": 0.34, "N204": -1.03}, "homo_lumo_gap_eV": {"r²SCAN+rVV10": 5.15, "HSE06-D3(BJ)": 5.61}}]}, "structures": {"about": "Positions in Å of the reacting groups and the atoms that hold them, with the vacuum along +z. The slab is periodic in its plane, so two bonded atoms may be printed a cell apart. The minima and saddles are r²SCAN+rVV10's.", "the path's start": "Sn142 14.99 6.46 18.48; Sn147 14.38 10.15 18.42; Sn149 11.76 8.30 18.44; O162 13.09 9.21 19.78; H166 13.57 8.76 20.51; O172 14.78 6.67 20.48; O174 17.25 8.70 20.56; H178 14.08 6.08 20.78; Sn180 16.30 8.00 22.13; C182 16.67 6.04 23.12; N195 17.33 9.29 23.42; C203 14.26 10.29 22.64; N204 14.40 8.88 22.32; C205 13.35 8.10 22.93; H206 15.10 10.86 22.27; H207 14.16 10.47 23.72; H208 13.36 10.68 22.16; H209 12.37 8.44 22.58; H210 13.43 7.05 22.66; H211 13.34 8.18 24.03", "the path's end": "Sn142 14.99 6.47 18.47; Sn147 14.35 10.10 18.45; Sn149 11.80 8.32 18.49; O162 13.12 9.17 19.74; H166 13.89 8.78 21.13; O172 14.92 6.66 20.50; O174 17.21 8.62 20.52; H178 14.25 6.04 20.83; Sn180 16.20 7.80 22.02; C182 16.55 5.88 23.08; N195 17.03 9.17 23.34; C203 14.11 10.22 22.53; N204 14.20 8.79 22.14; C205 13.17 7.99 22.84; H206 15.00 10.75 22.21; H207 14.01 10.31 23.61; H208 13.23 10.65 22.04; H209 12.19 8.44 22.67; H210 13.15 6.98 22.45; H211 13.38 7.97 23.91"}, "run_times": ["search for the lowest product with the learned potential PET-MAD and D3(BJ), 2 runs (211 to 221 atoms): 1,076 to 1,332 s each on 16 vCPUs (AMD EPYC).", "first guesses at the step's saddles with the learned potential PET-MAD and D3(BJ), 2 runs (211 to 221 atoms): 1,224 to 1,508 s each on 16 vCPUs (AMD EPYC, Intel Xeon).", "relaxations with a learned potential, and not DFT, 2 runs (201 to 211 atoms): 25 to 60 s each on one shared H100.", "checks of the proposed structures with the learned potential PET-MAD and D3(BJ), 3 runs (211 to 221 atoms): 91 to 943 s each on 8 vCPUs (AMD EPYC, Intel Xeon).", "r²SCAN+rVV10 relaxation in our DFT code, with the learned potential PET-MAD choosing the steps, 12 runs (180 to 211 atoms): 51 to 340 s each on 16 vCPUs (AMD EPYC, Intel Xeon).", "r²SCAN+rVV10 single point in our DFT code, with a search for lower electronic states, 14 runs (180 to 211 atoms): 71 to 524 s each on 16 vCPUs (AMD EPYC, AMD EPYC 9755, Intel Xeon, Intel Xeon 6975P-C).", "r²SCAN+rVV10 relaxation of a molecule in our DFT code, with the learned potential PET-MAD choosing the steps (41 atoms): 99 s on 16 vCPUs (Intel Xeon).", "r²SCAN+rVV10 single point of a molecule in our DFT code, with a search for lower electronic states (41 atoms): 117 s on 16 vCPUs (Intel Xeon).", "search for the step's paths with the learned potential PET-MAD and D3(BJ) (211 atoms): 10,589 s on 16 vCPUs (AMD EPYC).", "searches for saddles and their ends with a learned potential, and not DFT, 3 runs (211 atoms): 48 to 452 s each on one shared H100.", "turning groups about their bonds, with no energies: 4 s on 4 vCPUs (AMD EPYC).", "r²SCAN+rVV10 search for saddles and their ends in our DFT code, with the learned potential PET-MAD choosing the steps (211 atoms): 3,831 s on 16 vCPUs (Intel Xeon).", "r²SCAN+rVV10 relaxation of a molecule in our DFT code, with the learned potential PET-MAD choosing the steps, 2 runs (10 atoms): 21 to 23 s each on 8 vCPUs (AMD EPYC).", "r²SCAN+rVV10 single point of a molecule in our DFT code, with a search for lower electronic states, 2 runs (10 atoms): 19 to 49 s each on 8 vCPUs (AMD EPYC, AMD EPYC 9755).", "rev-vdW-DF2 single point in our DFT code, with a search for lower electronic states, 2 runs (201 to 211 atoms): 85 to 188 s each on 16 vCPUs (AMD EPYC).", "RPBE single point in our DFT code, with a search for lower electronic states, 2 runs (201 to 211 atoms): 67 to 121 s each on 16 vCPUs (AMD EPYC, AMD EPYC 9755).", "HSE06-D3(BJ) single point in our DFT code, with a search for lower electronic states, 2 runs (201 to 211 atoms): 21 to 23 s each on one H100.", "ωB97M-V single point in our DFT code, with a search for lower electronic states (201 atoms): 43 s on one H100.", "rev-vdW-DF2 single point of a molecule in our DFT code, with a search for lower electronic states (10 atoms): 15 s on 8 vCPUs (AMD EPYC).", "RPBE single point of a molecule in our DFT code, with a search for lower electronic states (10 atoms): 8 s on 8 vCPUs (AMD EPYC).", "HSE06-D3(BJ) single point of a molecule in our DFT code, with a search for lower electronic states (10 atoms): 19 s on 8 vCPUs (AMD EPYC).", "rev-vdW-DF2 single points on 2 structures in our DFT code, with a search for lower electronic states (211 atoms): 530 s on 16 vCPUs (Intel Xeon).", "RPBE single points on 2 structures in our DFT code, with a search for lower electronic states (211 atoms): 150 s on 16 vCPUs (AMD EPYC).", "HSE06-D3(BJ) single points on 2 structures in our DFT code, with a search for lower electronic states (211 atoms): 39 s on one H100.", "r²SCAN+rVV10 force constants by finite differences in our DFT code, 3 runs (201 to 211 atoms): 1,290 to 6,737 s each on 16 vCPUs (AMD EPYC 9755, Intel Xeon).", "r²SCAN+rVV10 force constants by finite differences in our DFT code (10 atoms): 179 s on 8 vCPUs (AMD EPYC)."]}